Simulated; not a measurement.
{"formula": "La7Ga3", "space_group": "P6_3mc", "property": "magnetic moments under pressure", "method": {"name": "r²SCAN, from cells of slightly less and more volume with the shape and atoms relaxed, at 0 K", "program": "dft", "known_error": "In our tests of r²SCAN on three strongly magnetic metals, the net moment's fall with pressure was within 12% of the measured one in two of them, but three times too small in YFe₂, and in 29 crystals whose d ln m/d ln V was 1 or more, another meta-GGA found no magnetic order in half, and typically differed by a factor of two in the rest."}, "caution": "Some of these results are doubtful; see the notes after them.", "structure": {"cell": {"a": 10.763, "c": 6.546}, "sites": [["La", "2b", "1/3", "2/3", 0], ["La", "6c", 0.1258, 0.8742, 0.209], ["La", "6c", 0.4611, 0.5389, 0.4554], ["Ga", "6c", 0.189, 0.811, 0.7503]], "relaxed_in": "r²SCAN", "starting_structure": "a calculated one from the Alexandria database"}, "values": {"log_moment_slope_with_log_volume": 1.68, "hydrostatic_bulk_modulus_GPa": 31.1}, "ground_state": {"method": "r²SCAN", "program": "dft", "energy_above_hull_meV_per_atom": 31, "magnetic_order": "antiferromagnetic"}, "notes_on_the_results": {"notes": ["With 2% less and more volume (steps of 0.02 in ln V), and the shape and atoms relaxed, in the same magnetic order, the pressure changes by +0.62 and −0.62 GPa, which is a bulk modulus of 31.1 GPa. Each 1% of volume changes a by 0.24% and c by 0.53%.", "The integral of the spin density's size, which is 0.43 μB per atom, changes by −3.84% when squeezed and by +2.87% when stretched, so d ln m/d ln V is 1.68.", "Its elastic constants didn't settle whether the structure is mechanically stable, and these results are for it with its symmetry kept.", "The remaining notes are on the crystal's structure and ground state.", "Only some starts reach its moments, and DFT often gives such a metal moments that the real one lacks, so this one's may not be real."]}, "run_times": {"this_property": ["r²SCAN relaxation in a fixed cell, 7 runs (20 atoms, 200 k-points, spin-polarised): from 3.5 min (1 step) to 12 min (4 steps) on 16 vCPUs (Intel Xeon), summing to 59 min."]}}